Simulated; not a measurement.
{"formula": "Tl2Cu2SeS3", "space_group": "C2", "property": "relaxed structure and formation energy", "method": {"name": "r²SCAN", "program": "dft", "known_error": "On compounds other than oxides and halides in our tests, it missed measured formation enthalpies by 0.06 eV per atom and volumes by 1.6% on average. Its competing phases and elements may have used any of our builds. Put on one zero, their energies agreed within 0.13 meV per atom in nine of ten, but about one magnetic run in fifty ended in another state."}, "notes": ["A learned potential took the relaxation's first steps, and DFT finished it. No distortion of lower symmetry was looked for, except any that an order of spins or orbitals brings, so the crystal may be unstable against one.", "The values with spin–orbit coupling rest on a further run, with no atom moved. All the others leave it out.", "The hull is built from a list of measured and predicted phases of these elements, in the same method. Most of those were relaxed by a learned potential and then loosely by DFT, which in a few left the potential's cell as it was.", "In our tests the cohesive energies of 22 transition metals missed by 0.4 eV per atom on average, and a compound carries its elements' errors in proportion.", "Without spin–orbit coupling, which lowers free atoms of Tl, Pb, Bi and Po, the cohesive energy is too high.", "A label such as S1 counts that element's sites, in the structure's order.", "The formation energy is relative to hcp Tl, fcc Cu, trigonal Se and orthorhombic S₈.", "Our list of phases has no other structure of this formula, so none was compared.", "r²SCAN puts Cu's and Ag's filled d levels too high, so such a compound's gap is typically 0.6 to 1.1 eV too narrow, and can close."], "caution": "Some of these results are doubtful; see the notes after them.", "structure": {"cell": {"a": 12.723, "b": 5.685, "c": 5.696, "beta": 116.31}, "sites": [["Tl", "4c", 0.1258, 0, 0.8721], ["Cu", "4c", 0.1322, 0.5177, 0.3973], ["Se", "2a", 0, 0.3089, 0], ["S", "2b", 0, 0.7097, 0.5], ["S", "4c", 0.2498, 0.2569, 0.7058]], "relaxed_in": "r²SCAN", "before_relaxation": {"source": "a calculated one from the Open Quantum Materials Database", "space_group": "C2", "cell": {"a": 12.857, "b": 5.733, "c": 5.731, "beta": 116.39}, "sites": [["Tl", "4c", 0.1262, 0, 0.8712], ["Cu", "4c", 0.1317, 0.5184, 0.3957], ["Se", "2a", 0, 0.3088, 0], ["S", "2b", 0, 0.7076, 0.5], ["S", "4c", 0.2498, 0.2577, 0.7045]]}}, "values": {"formation_energy_eV_per_atom": -0.315, "energy_above_hull_meV_per_atom": 17, "cohesive_energy_eV_per_atom": 3.23, "band_gap_eV": 0.0, "states_at_fermi_level_per_eV_per_atom": 0.017, "unenhanced_sommerfeld_coefficient_mJ_per_K2_per_mol_of_atoms": 0.04, "density_g_per_cm3": 6.39, "volume_Å3_per_atom": 23.09, "magnetic_order": "none", "formation_energy_with_spin_orbit_eV_per_atom": -0.307, "band_gap_with_spin_orbit_eV": 0.0, "states_at_fermi_level_with_spin_orbit_per_eV_per_atom": 0.017, "dimensions_of_bonding": 3, "is_polar": true, "nearest_neighbours_Å": {"Cu–S": 2.28, "Cu–Se": 2.45, "Tl–S": 2.6}, "neighbours": {"Tl": "3 S (1 at 2.60, 1 at 2.61 and 1 at 2.62 Å) and 1 Se at 2.69 Å [TlS₃Se tetrahedron, angles 105 to 114°]", "Cu": "3 S (1 at 2.28 and 2 at 2.29 Å) and 1 Se at 2.45 Å [CuS₃Se tetrahedron, angles 101 to 115°]", "Se": "2 Cu at 2.45 Å and 2 Tl at 2.69 Å", "S1": "2 Cu at 2.29 Å (123° apart) and 2 Tl at 2.60 Å", "S2": "2 Cu at 2.28 and 2.29 Å (118° apart) and 2 Tl at 2.61 and 2.62 Å"}, "shortest_distances_of_other_pairs_Å": {"Tl–Cu": 3.88, "Cu–Cu": 3.91}, "lowest_mixture_of_other_formulas": [{"formula": "TlCu2S3", "space_group": "Cc", "share_of_atoms": 0.75, "formation_energy_eV_per_atom": -0.317, "structure_is_from": "Alexandria"}, {"formula": "TlSe", "space_group": "I4/mcm", "share_of_atoms": 0.25, "formation_energy_eV_per_atom": -0.377, "structure_is_from": "the Materials Project"}], "energy_above_that_mixture_meV_per_atom": 17}, "notes_on_the_results": {"notes": ["The states at the Fermi level are averaged over about 0.1 eV. The mesh of k-points doesn't resolve so few, so they and the Sommerfeld coefficient are only rough.", "Through its 1 Se and 3 S, Tl shares corners with 4 Tl (Tl–S/Se–Tl 98 to 101°) and 8 Cu. Through its 1 Se and 3 S, Cu shares corners with 8 Tl and 4 Cu (Cu–S/Se–Cu 118 to 123°).", "No lower state came from starting with parallel spins.", "Any gap is under 0.05 eV, as the valence and conduction bands touch or nearly do.", "With spin–orbit coupling any gap is at most 0.01 eV."]}, "run_times": {"relaxation_and_ground_state": ["The learned potential PET-MAD, first guess at the structure, which DFT may not use (8 atoms): 7 s on 4 vCPUs (AMD EPYC).", "r²SCAN single point, 2 runs (8 atoms): 18 s (48 k-points, spin-polarised) and 19 s (200 k-points, light settings) on 4 vCPUs (Intel Xeon).", "r²SCAN single point, 3 runs (8 atoms): from 9 s (200 k-points, spin-polarised, light settings) to 14 s (432 k-points) on 16 vCPUs (Intel Xeon), summing to 34 s.", "r²SCAN relaxation (8 atoms, 200 k-points, 4 steps): 18 s on 16 vCPUs (Intel Xeon).", "r²SCAN single point with band energies, 2 runs (8 atoms, 240 k-points): 10 s (bands at 282 k-points) and 19 s (bands at 1,165 k-points) on 16 vCPUs (AMD EPYC).", "r²SCAN single point with band energies, 2 runs (8 atoms, 240 k-points): 22 s (bands at 6 k-points) and 30 s (bands at 26 k-points) on 4 vCPUs (Intel Xeon).", "r²SCAN single point with density of states (8 atoms, 5×5×5 k-mesh, 10×10×10 k-mesh for the density of states): 30 s on 16 vCPUs (Intel Xeon).", "r²SCAN+SOC single point with density of states (8 atoms, 5×5×5 k-mesh, 10×10×10 k-mesh for the density of states): 3.5 min on 16 vCPUs (Intel Xeon).", "r²SCAN+SOC single point with band energies (8 atoms, 5×5×5 k-mesh, bands at 13 k-points): 22 s on 16 vCPUs (Intel Xeon).", "Together these used 97 vCPU-minutes."]}}